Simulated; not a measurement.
{"formula": "In3PaSn2Te6", "space_group": "C2/m", "property": "Bader charges", "method": {"name": "r²SCAN+rVV10, with Bader's analysis of the density", "program": "our DFT code", "known_error": "In our tests on over 100 crystals, our DFT code's and VASP's mean charges of an element differed by 0.01 e in the median, and by about 0.3 e at most, in perchlorates, where our DFT code's match a calculation with all the electrons."}, "notes": ["A Bader charge is not an oxidation state: in a salt it's usually smaller, and in an alloy it also counts how the atoms share the space.", "Our own script averages the atoms' charges, and gives any maximum of the density on a bond between two like atoms of a non-metal or metalloid to those atoms.", "The values leave out spin–orbit coupling.", "The remaining notes are on the crystal's structure and ground state.", "Few compounds of Pa have been made, so a missing competing phase is likelier than usual.", "With spin–orbit coupling a gap in r²SCAN+rVV10 is usually too narrow, so it needn't be nearer the real one than the gap without."], "caution": "The crystal's structure or ground state is in some doubt; see the notes after the results.", "values": {"mean_charges_e": {"In": 0.53, "Pa": 1.82, "Sn": 0.72, "Te": -0.81}, "mean_basin_volumes_Å3": {"In": 29.1, "Pa": 22.9, "Sn": 26.1, "Te": 40.1}}, "structure": {"cell": {"a": 7.804, "b": 13.425, "c": 8.104, "beta": 108.41}, "sites": [["In", "2a", 0, 0, 0], ["In", "4g", 0, 0.3316, 0], ["Pa", "2d", 0, 0.5, 0.5], ["Sn", "4h", 0, 0.1668, 0.5], ["Te", "4i", 0.2615, 0, 0.7323], ["Te", "8j", 0.233, 0.3411, 0.7246]], "relaxed_in": "r²SCAN+rVV10", "starting_structure": "a calculated one from the Alexandria database"}, "ground_state": {"method": "r²SCAN+rVV10", "program": "our DFT code", "energy_above_hull_meV_per_atom": 64, "magnetic_order": "none"}, "notes_on_the_results": {"notes": ["The remaining notes are on the crystal's structure and ground state.", "In r²SCAN+rVV10, a gap as narrow as this crystal's is often half the real one, or less."]}, "run_times": {"this_property": ["Our DFT code, r²SCAN+rVV10 single point with Bader charges (12 atoms, 96 k-points): 25 s on 16 vCPUs (Intel Xeon)."]}}